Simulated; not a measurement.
{"material": "Al0.67Sc0.33N with Ti on 8.33% of the cation sites and C on 8.33% of the anion sites, stress-free", "series": ["Wurtzites with 4 Ti on cation sites and 4 C on anion sites, in a cell of 48 formula units, stress-free: the host changes", "Al0.67Sc0.33N with 4 X on cation sites and 4 C on anion sites, in a cell of 48 formula units, stress-free: the element X changes", "Al0.67Sc0.33N with n Ti on cation sites and n C on anion sites, in a cell of 48 formula units, stress-free: the number n changes"], "method": "Plane-wave PAW DFT in our DFT code, with static nuclei, in a neutral periodic cell of 48 formula units, Al28Sc16Ti4C4N44. Structures were searched with the learned potential PET-MAD, which also proposed the steps, and relaxed on r²SCAN+rVV10's forces at the k-point (¼, ¼, ¼). Values in r²SCAN, PBEsol and LDA are each relaxed again in that functional, on its own lattice, and HSE06's are single points on the r²SCAN+rVV10 structures. Energies, gaps and charges are taken on four k-points that include Γ, after a search for lower electronic states, which also tries spin in the main method, and in the others if the gap is narrow. A gap is between the last filled and the first empty level there, a defect's included. The smooth cutoff is centred at 570 eV, or 510 eV in HSE06. The cell's size and c/a are free, and it keeps its hexagonal shape. The cations are in one fixed quasi-random arrangement. Coordinations are Hoppe's effective ones, with their weighted bond lengths. The dopants' and vacancies' sites aren't searched again in the reversed state, so it can differ in energy. Uniform reversal is a climbing elastic band on which the columns of atoms along c are held in step. The atoms are otherwise free. A barrier is its top over the starting state. That top wasn't tested for a second unstable direction, so a lower way may lie beside it. The polarisation is half the charge that a reversal moves along c, by Berry phases. Those phases, and the images' and the reversed state's energies, are at (¼, ¼, ¼). The steepest slope is the field along c at which the band's own path would run downhill throughout. Nothing is relaxed in a field, so it only estimates the intrinsic coercive field. Real films switch by nuclei and moving walls, at lower fields. The free path holds no atoms, and its barrier depends on the cell's size. It was searched with PET-MAD, on which its way between the saddles rests. The other methods have only the saddle that is highest in the main one.", "known_errors": ["The checks against measurements give mean differences, for r²SCAN+rVV10 unless another method is named. Our marks were set beforehand. A value's is in brackets, and changes between compositions or stresses have to be within 50% of their size, with 80% going the right way.", "The polarisation, against the remanent one of AlScN, AlBN, AlYN, AlGdN, GaScN and ZnMgO films: 7% off on 15 values (mark 10%); the changes are 37% off; 6 of 6 go the right way. This met our marks.", "The steepest slope of a uniform reversal's energy against its polarisation, in stress-free cells, against alloy films' coercive fields: 4.0 times as large on 9 values (mark 50%). This missed our marks. In clamped AlScN it's 6 times. Films switch by nuclei and moving walls.", "That slope's relative changes, against those of coercive fields: the changes are 39% off; 12 of 14 go the right way. This met our marks.", "Barriers have no measured values. Other dopants weren't checked, nor the effects of vacancies.", "VASP's r²SCAN+rVV10 differs by 1% on 6 barriers (of 228 meV per formula unit on average).", "In undoped crystals, on 24 barriers (of 409 meV per formula unit on average), the differences from the RPA are 3% for r²SCAN+rVV10, 4% for r²SCAN, 8% for PBEsol, 4% for LDA and 2% for HSE06.", "The free path is searched twice, the second time harder, and the lower sound one is kept. ", "Our DFT code warns that the Berry phases' mesh is coarse, but 2×2×4 k-points changed 7 polarisations by 0.2% at most.", "Another quasi-random arrangement of the dopants changed 12 uniform barriers by 4% on average, and 19 meV per formula unit at most."], "starting_state": {"r²SCAN+rVV10": {"a_A": 3.306, "c_A": 4.939, "c_over_a": 1.494, "mean_u": 0.4031, "least_and_most_buckling_of_a_column_A": [0.28, 0.59], "volume_per_cation_site_A3": 23.38, "by_element": {"Al": {"coordination": 4.0, "bond_A": 1.915, "bader_charge_e": 2.49}, "Sc": {"coordination": 4.0, "bond_A": 2.091, "bader_charge_e": 1.88}, "Ti": {"coordination": 4.0, "bond_A": 1.964, "bader_charge_e": 1.91}, "N": {"coordination": 3.8, "bond_A": 1.954, "bader_charge_e": -2.23}, "C": {"coordination": 3.9, "bond_A": 2.023, "bader_charge_e": -2.28}}}, "gap_eV": {"r²SCAN+rVV10": 2.63, "HSE06": 3.38}}, "uniform_reversal": {"by the layered hexagonal structure": {"motion": "Each buckled layer flattens, and buckles the other way.", "barrier_meV_per_formula_unit": {"r²SCAN+rVV10": 64.0, "r²SCAN": 73.1, "PBEsol": 35.6, "LDA": 27.0, "HSE06": 63.7}, "polarisation_uC_per_cm2": {"r²SCAN+rVV10": 100.7, "r²SCAN": 102.5, "PBEsol": 94.5, "LDA": 90.0}, "steepest_slope_as_a_field_there_and_back_MV_per_cm": {"r²SCAN+rVV10": [9.7, 6.9], "r²SCAN": [10.7, 7.9], "PBEsol": [6.1, 3.1], "LDA": [5.5, 1.9]}, "reversed_state's_energy_meV_per_formula_unit": {"r²SCAN+rVV10": 24.9, "r²SCAN": 25.2, "PBEsol": 22.3, "LDA": 21.2}, "r²SCAN+rVV10": {"anions'_mean_travel_against_the_cations_A": 0.939, "effective_charge_of_an_anion_over_that_travel_e": -3.13, "images": {"charge_switched_uC_per_cm2": [0.0, 6.8, 15.9, 29.1, 47.7, 73.5, 103.1, 137.3, 156.5, 172.0, 184.1, 193.7, 201.3], "energy_meV_per_formula_unit": [0.0, 4.1, 15.8, 34.0, 52.1, 59.6, 58.7, 63.3, 59.3, 49.0, 37.4, 28.4, 24.9], "largest_force_left_eV_per_A": 0.04}}, "top": {"r²SCAN+rVV10": {"a_A": 3.429, "c_A": 4.408, "c_over_a": 1.286, "mean_u": 0.5304, "least_and_most_buckling_of_a_column_A": [-0.17, -0.06], "volume_per_cation_site_A3": 22.44, "by_element": {"Al": {"coordination": 4.2, "bond_A": 1.957, "bader_charge_e": 2.5}, "Sc": {"coordination": 4.7, "bond_A": 2.117, "bader_charge_e": 1.86}, "Ti": {"coordination": 4.6, "bond_A": 2.022, "bader_charge_e": 1.96}, "N": {"coordination": 4.2, "bond_A": 2.001, "bader_charge_e": -2.24}, "C": {"coordination": 4.5, "bond_A": 2.06, "bader_charge_e": -2.28}}}, "gap_eV": {"r²SCAN+rVV10": 1.21, "HSE06": 1.91}}}}, "lowest_free_path_found": {"search": "PET-MAD relaxed 10 paths, towards 1 reversed state. The one that was kept, by its r²SCAN+rVV10 top, began as the route by the layered hexagonal structure, taken as a moving front. It has 2 high summits in PET-MAD, of which r²SCAN+rVV10 refined 1.", "barrier_meV_per_formula_unit": {"r²SCAN+rVV10": 57.6, "r²SCAN": 66.4, "PBEsol": 26.1, "HSE06": 57.1}, "r²SCAN+rVV10": {"barrier_eV_per_cell": 2.76, "barrier_over_the_lowest_uniform_one": 0.9, "columns_at_the_top": {"under a fifth of the way": 0, "on their way": 24, "over four fifths of the way": 0}}, "top": {"r²SCAN+rVV10": {"a_A": 3.441, "c_A": 4.358, "c_over_a": 1.266, "mean_u": 0.4978, "least_and_most_buckling_of_a_column_A": [-0.16, 0.17], "volume_per_cation_site_A3": 22.35, "by_element": {"Al": {"coordination": 4.4, "bond_A": 1.97, "bader_charge_e": 2.5}, "Sc": {"coordination": 4.8, "bond_A": 2.122, "bader_charge_e": 1.87}, "Ti": {"coordination": 4.6, "bond_A": 2.022, "bader_charge_e": 1.95}, "N": {"coordination": 4.4, "bond_A": 2.013, "bader_charge_e": -2.24}, "C": {"coordination": 4.6, "bond_A": 2.064, "bader_charge_e": -2.27}}}, "gap_eV": {"r²SCAN+rVV10": 1.1, "HSE06": 1.81}}}, "changes": {"from": "AlN with Sc on 33.3% of the cation sites, stress-free", "the barrier to uniform reversal by the layered hexagonal structure, in meV per formula unit": {"r²SCAN+rVV10": -17.8, "r²SCAN": -18.1, "PBEsol": -17.1, "LDA": -19.0, "HSE06": -16.6, "methods_agree_on_the_sign": "yes"}, "the barrier on the lowest free path found, in meV per formula unit": {"r²SCAN+rVV10": -2.4, "r²SCAN": 8.3, "HSE06": 0.2, "methods_agree_on_the_sign": "no among these, but there is no value in LDA"}, "the polarisation that reverses by the layered hexagonal structure, in μC/cm²": {"r²SCAN+rVV10": -9.8, "r²SCAN": -8.8, "PBEsol": -13.9, "LDA": -18.6, "methods_agree_on_the_sign": "yes"}}, "r²SCAN+rVV10_structure_at_the_top_by_the_layered_hexagonal_structure": {"cell_A": [[10.286, 0.0, 0.0], [0.0, 11.878, 0.0], [0.0, 0.0, 8.816]], "fractional_positions": {"Al": "0.9983 0.0083 0.9631; 0.1600 0.2457 0.9658; 0.9989 0.1613 0.2184; 0.9968 0.0064 0.4687; 0.1602 0.2452 0.4669; 0.9947 0.1631 0.7130; 0.1594 0.9257 0.2167; 0.9913 0.4970 0.4712; 0.9921 0.6717 0.7074; 0.1586 0.9221 0.7168; 0.3295 0.1661 0.2148; 0.5009 0.4125 0.2181; 0.5051 0.2472 0.4599; 0.3339 0.4987 0.9625; 0.5046 0.7485 0.9589; 0.5036 0.9180 0.2203; 0.5075 0.7541 0.4742; 0.5087 0.9162 0.7129; 0.8356 0.2413 0.9602; 0.6731 0.1611 0.2270; 0.6699 0.9980 0.4626; 0.8334 0.2427 0.4728; 0.6703 0.1593 0.7067; 0.8399 0.9256 0.2258; 0.6679 0.4984 0.4611; 0.8324 0.7567 0.4678; 0.6741 0.6729 0.7076; 0.8355 0.9222 0.7066", "Sc": "0.1679 0.4087 0.2156; 0.9951 0.5028 0.9719; 0.1626 0.7558 0.9724; 0.1622 0.7576 0.4733; 0.3331 0.9953 0.9719; 0.5084 0.2488 0.9802; 0.3363 0.0009 0.4685; 0.3337 0.1671 0.7217; 0.5085 0.4121 0.7174; 0.3422 0.6666 0.2200; 0.3344 0.4937 0.4724; 0.3368 0.6706 0.7210; 0.6716 0.9984 0.9732; 0.8276 0.4041 0.2223; 0.8315 0.7604 0.9675; 0.6665 0.6715 0.2299", "Ti": "0.1591 0.4104 0.7233; 0.9960 0.6718 0.2296; 0.8285 0.4145 0.7205; 0.6627 0.5042 0.9723", "N": "0.0000 0.0047 0.2396; 0.1626 0.2327 0.2396; 0.9974 0.1660 0.4882; 0.1522 0.4079 0.4871; 0.9953 0.0028 0.7306; 0.1513 0.2452 0.7297; 0.9982 0.1668 0.9811; 0.9944 0.5046 0.2434; 0.9845 0.6633 0.4785; 0.1543 0.9308 0.4896; 0.1509 0.7580 0.7284; 0.9933 0.6715 0.9958; 0.1521 0.9293 0.9817; 0.3359 0.0016 0.2300; 0.5025 0.2468 0.2341; 0.3351 0.1796 0.4795; 0.5163 0.4079 0.4809; 0.3366 0.9876 0.7294; 0.5165 0.2399 0.7341; 0.3239 0.1705 0.9858; 0.4984 0.4254 0.9839; 0.3453 0.4907 0.2354; 0.5042 0.7638 0.2447; 0.3462 0.6721 0.4841; 0.5149 0.9140 0.4854; 0.3286 0.4926 0.7275; 0.5181 0.7563 0.7278; 0.3475 0.6623 0.9747; 0.5031 0.9030 0.9870; 0.6677 0.9988 0.2392; 0.8367 0.2317 0.2462; 0.6661 0.1617 0.4772; 0.8250 0.4104 0.4850; 0.6714 0.9992 0.7265; 0.8309 0.2392 0.7238; 0.6813 0.1663 0.9948; 0.6553 0.4958 0.2335; 0.8378 0.7658 0.2426; 0.6712 0.6652 0.4837; 0.8352 0.9216 0.4798; 0.6742 0.5137 0.7345; 0.8332 0.7589 0.7223; 0.6602 0.6684 0.9834; 0.8479 0.9284 0.9914", "C": "0.1726 0.4110 0.9725; 0.1584 0.7574 0.2307; 0.9912 0.5025 0.7238; 0.8151 0.4063 0.9736"}}, "notes_on_the_results": {"doubts": ["In LDA no saddle was found near the free path's top, so it has no value there."]}, "run_times": ["one route's r²SCAN+rVV10 relaxations and elastic bands in our DFT code, with starts and steps from PET-MAD (96 atoms): 923 s on 8 vCPUs (AMD EPYC 9755).", "a search for paths with PET-MAD, and its r²SCAN+rVV10 saddles in our DFT code, 2 runs (96 atoms): 2,346 to 4,657 s each on 16 vCPUs (AMD EPYC 9755, Intel Xeon 6975P-C).", "r²SCAN+rVV10 single points in our DFT code, with a search for lower electronic states and Bader charges (96 atoms): 1,421 s on 8 vCPUs (Intel Xeon Platinum 8488C).", "the phases, bands and saddle relaxed again in r²SCAN, in our DFT code, with steps from PET-MAD (96 atoms): 552 s on 8 vCPUs (AMD EPYC 9755).", "r²SCAN single points in our DFT code, with a search for lower electronic states (96 atoms): 477 s on 8 vCPUs (AMD EPYC 9755).", "the phases, bands and saddle relaxed again in PBEsol, in our DFT code, with steps from PET-MAD (96 atoms): 630 s on 8 vCPUs (AMD EPYC 9755).", "PBEsol single points in our DFT code, with a search for lower electronic states (96 atoms): 357 s on 8 vCPUs (AMD EPYC 9755).", "the phases, bands and saddle relaxed again in LDA, in our DFT code, with steps from PET-MAD (96 atoms): 624 s on 8 vCPUs (AMD EPYC 9755).", "LDA single points in our DFT code, with a search for lower electronic states (96 atoms): 297 s on 8 vCPUs (Intel Xeon 6975P-C).", "HSE06 single points in our DFT code, with a search for lower electronic states (96 atoms): 109 s on one H100.", "r²SCAN+rVV10 single points in our DFT code, with a search for lower electronic states and Berry phases (96 atoms): 470 s on 8 vCPUs (AMD EPYC 9755).", "r²SCAN single points in our DFT code, with a search for lower electronic states and Berry phases (96 atoms): 642 s on 8 vCPUs (AMD EPYC 9755).", "PBEsol single points in our DFT code, with a search for lower electronic states and Berry phases (96 atoms): 164 s on 8 vCPUs (AMD EPYC 9755).", "LDA single points in our DFT code, with a search for lower electronic states and Berry phases (96 atoms): 153 s on 8 vCPUs (AMD EPYC 9755)."]}